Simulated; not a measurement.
{"formula": "CaPt4Sn", "space_group": "F-43m", "property": "relaxed structure and formation energy", "method": {"name": "r²SCAN", "program": "our DFT code", "known_error": "On alloys and other crystals with few anions or none in our tests, it missed measured formation enthalpies by 0.05 eV per atom and volumes by 1.5% on average. Its competing phases and elements may have used any of our builds. Put on one zero, their energies agreed within 0.13 meV per atom in nine of ten, but about one magnetic run in fifty ended in another state."}, "notes": ["A learned potential took the relaxation's first steps, and DFT finished it. No distortion of lower symmetry was looked for, except any that an order of spins or orbitals brings, so the crystal may be unstable against one.", "The values with spin–orbit coupling rest on a further run, with no atom moved. All the others leave it out. In our tests on six compounds, our DFT code and VASP differed by 0.01 eV per atom on average in the coupling's effect on the formation energy.", "The hull is built from a list of measured and predicted phases of these elements, in the same method. Most of those were relaxed by a learned potential and then loosely by DFT, which in a few left the potential's cell as it was.", "In our tests the cohesive energies of 22 transition metals missed by 0.4 eV per atom on average, and a compound carries its elements' errors in proportion.", "The states at the Fermi level are averaged over about 0.1 eV.", "The formation energy is relative to fcc Ca, fcc Pt and grey Sn.", "Our list of phases has no other structure of this formula, so none was compared.", "r²SCAN puts grey tin, the reference for Sn, about 0.1 eV per atom too far below white tin, the metal (against the real difference in Mehl et al., arXiv:2010.07168). So a metal's formation energy can be about 0.1 eV too high for each Sn atom, as our fit to measured intermetallics also finds, with a wide scatter. That changes its energy above the hull only where elemental Sn is a competing phase."], "values": {"formation_energy_eV_per_atom": -0.637, "energy_above_hull_meV_per_atom": 114, "cohesive_energy_eV_per_atom": 5.32, "band_gap_eV": 0.0, "states_at_fermi_level_per_eV_per_atom": 0.6, "unenhanced_sommerfeld_coefficient_mJ_per_K2_per_mol_of_atoms": 1.41, "density_g_per_cm3": 14.16, "volume_Å3_per_atom": 18.36, "magnetic_order": "none", "formation_energy_with_spin_orbit_eV_per_atom": -0.607, "band_gap_with_spin_orbit_eV": 0.0, "states_at_fermi_level_with_spin_orbit_per_eV_per_atom": 0.58, "dimensions_of_bonding": 3, "is_polar": false, "nearest_neighbours_Å": {"Pt–Pt": 2.69, "Pt–Sn": 3.15, "Ca–Pt": 3.16}, "neighbours": {"Ca": "12 Pt at 3.16 Å and 4 Sn at 3.29 Å", "Pt": "6 Pt (3 at 2.69 and 3 at 2.70 Å), 3 Sn at 3.15 Å and 3 Ca at 3.16 Å [icosahedron]", "Sn": "12 Pt at 3.15 Å and 4 Ca at 3.29 Å"}, "lowest_mixture_of_other_formulas": [{"formula": "CaPt3", "space_group": "R-3m", "share_of_atoms": 0.667, "formation_energy_eV_per_atom": -0.824, "structure_is_by_analogy": true}, {"formula": "PtSn", "space_group": "P6_3/mmc", "share_of_atoms": 0.333, "formation_energy_eV_per_atom": -0.607, "structure_is_from": "the Materials Project"}], "energy_above_that_mixture_meV_per_atom": 114}, "structure": {"cell": {"a": 7.609}, "sites": [["Ca", "4a", 0, 0, 0], ["Pt", "16e", 0.6248, 0.6248, 0.6248], ["Sn", "4c", 0.25, 0.25, 0.25]], "relaxed_in": "r²SCAN", "before_relaxation": {"source": "a calculated one from the Alexandria database", "space_group": "F-43m", "cell": {"a": 7.673}, "sites": [["Ca", "4a", 0, 0, 0], ["Pt", "16e", 0.6247, 0.6247, 0.6247], ["Sn", "4c", 0.25, 0.25, 0.25]]}}, "notes_on_the_results": {"notes": ["No lower state came from starting with parallel or opposed spins."]}, "run_times": {"relaxation_and_ground_state": ["The learned potential PET-MAD, first guess at the structure, which DFT may not use (6 atoms): 12 s on 4 vCPUs (AMD EPYC).", "Our DFT code, r²SCAN single point, 10 runs: from 5 s (6 atoms, 432 k-points, light settings) to 23 s (12 atoms, 216 k-points, spin-polarised, light settings) on 4 vCPUs (AMD EPYC), summing to 1.9 min.", "Our DFT code, r²SCAN single point, 2 runs (12 atoms, spin-polarised, light settings): 10 s (256 k-points) and 11 s (216 k-points) on 16 vCPUs (AMD EPYC).", "Our DFT code, r²SCAN relaxation (6 atoms, 7×7×7 k-mesh, 4 steps): 10 s on 4 vCPUs (AMD EPYC).", "Our DFT code, r²SCAN single point with band energies (6 atoms, 432 k-points, bands at 72 k-points): 13 s on 4 vCPUs (AMD EPYC).", "Our DFT code, r²SCAN single point with density of states (6 atoms, 6×6×6 k-mesh, 12×12×12 k-mesh for the density of states): 11 s on 4 vCPUs (AMD EPYC).", "Our DFT code, r²SCAN+SOC single point with density of states (6 atoms, 6×6×6 k-mesh, 12×12×12 k-mesh for the density of states): 13 s on 16 vCPUs (AMD EPYC).", "Together these used 20 vCPU-minutes."]}}